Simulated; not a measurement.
{"formula": "CsAgMn2I8", "space_group": "R-3", "property": "electric field gradients and quadrupole couplings", "method": {"name": "r²SCAN+U+rVV10 (U = 1.7 eV on Mn)", "program": "dft", "known_error": "In our tests on 74 crystals, none a known magnet or with a U, 83 quadrupole couplings lay typically 10% from the measured ones, but small ones can be far off, and in four salts with nearly degenerate d orbitals Fe's Mössbauer splittings were mostly 1.6 to 3 times too large."}, "notes": ["The gradients are for atoms at rest. Vzz is the tensor's principal value of largest size. A coupling is the size of eQVzz/h, for the isotope's tabulated quadrupole moment Q (Stone, IAEA, INDC(NDS)-0833, 2021). A site's number counts its element's sites in the structure's order.", "Spin–orbit coupling is left out, which can move the gradients at and beside I. In our tests it moved some heavy elements' by next to nothing, and Bi's in Bi₂Se₃ by over half.", "The gradients are those of the magnetic state, whose order, uneven filling of the orbitals or slight distortion can give a site a gradient or an asymmetry that the structure's symmetry forbids. Where it makes a site's atoms differ, the largest is given. An NQR line leaves out the hyperfine field of that order, which would split it.", "The remaining notes are on the crystal's structure and ground state.", "r²SCAN+U+rVV10 can choose the wrong magnetic order, or give one to a crystal that really has none."], "caution": "Some of these results are doubtful; see the notes after them.", "values": {"sites": {"Cs": {"Vzz_1e21_V_per_m2": 1.68, "asymmetry": 0.0, "isotope": "133Cs", "quadrupole_coupling_size_MHz": 0.14, "highest_NQR_line_MHz": 0.03}, "Ag": {"Vzz_1e21_V_per_m2": -0.61, "asymmetry": 0.0}, "Mn": {"Vzz_1e21_V_per_m2": -0.58, "asymmetry": 0.0, "isotope": "55Mn", "quadrupole_coupling_size_MHz": 4.65, "highest_NQR_line_MHz": 1.4}, "I1": {"Vzz_1e21_V_per_m2": 22.0, "asymmetry": 0.0, "Vzz_axis": "along c (towards a neighbouring Mn)", "isotope": "127I", "quadrupole_coupling_size_MHz": 367, "highest_NQR_line_MHz": 110}, "I2": {"Vzz_1e21_V_per_m2": 33.6, "asymmetry": 0.97, "isotope": "127I", "quadrupole_coupling_size_MHz": 558, "highest_NQR_line_MHz": 148}}}, "structure": {"cell": {"a": 7.189, "c": 31.008}, "sites": [["Cs", "3a", 0, 0, 0], ["Ag", "3b", 0, 0, 0.5], ["Mn", "6c", 0, 0, 0.2465], ["I", "6c", 0, 0, 0.3322], ["I", "18f", 0.0284, 0.3416, 0.5554]], "relaxed_in": "r²SCAN+U+rVV10 (U = 1.7 eV on Mn)", "starting_structure": "a calculated one from the Alexandria database"}, "ground_state": {"method": "r²SCAN+U+rVV10", "program": "dft", "energy_above_hull_meV_per_atom": 106, "magnetic_order": "ferromagnetic"}, "notes_on_the_results": {"notes": ["By Löwdin's projections, I1's p orbital along the axis of Vzz holds 1.72 electrons, and the two across it 1.83 each on average; I2's p orbital along the axis of Vzz holds 1.67 electrons, and the two across it 1.85 each on average. These counts move charge from anions to cations, so they compare only between sites with like neighbours, and to about 0.03 electron. In our tests an imbalance of under 0.2 electron followed the gradient poorly.", "At Cs, Ag and Mn, a coarser mesh of k-points may change the gradient by up to a quarter, or by 0.04 × 10²¹ V/m² where it is small.", "Where the asymmetry is near 1, Vzz's sign and axis say little.", "The remaining notes are on the crystal's structure and ground state.", "The Mn ions lie on a symmetry axis and, by a rough count from the net moment, may have their d level partly filled. Uniform strains that split it led to no clearly lower state, but no run started from a Jahn–Teller distortion that alternates from ion to ion. So r²SCAN+U+rVV10 could have missed a gap that needs such a distortion, or an order of the orbitals or charges.", "The electrons with a U may settle in several states, and this is the lowest that a search found in this cell.", "The crystal comes out as a metal with its U, which suits insulators: a U favours moments, and an order of charges or orbitals that would open a gap can be missed."]}, "run_times": {"this_property": ["r²SCAN+U+rVV10 single point with electric field gradients, 2 runs (12 atoms, spin-polarised): 95 s (196 k-points) and 2.7 min (450 k-points) on 16 vCPUs (Intel Xeon).", "r²SCAN+U+rVV10 single point (12 atoms, 196 k-points, spin-polarised): 2.0 min on 16 vCPUs (Intel Xeon).", "Together these used 1.7 vCPU-hours."]}}